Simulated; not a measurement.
{"property": "core-level binding energies and their shifts (XPS)", "surface": "β-Si₃N₄(0001) with 6.0 NH₂ and 6.0 NH per nm²", "species": "What this step leaves on the surface.", "step": "Later ligand exchange, on β-Si₃N₄(0001) with 6.0 NH₂ and 6.0 NH per nm²: first SiH₃(NiPr₂) binds at N–H and loses NiPr₂ as HNiPr₂; and in this step the grafted group loses H as H₂ to another N–H", "equation": "N–H* + N–SiH₃* → (N)₂SiH₂* + H₂", "notation": "A star marks what is bound to the surface. The atoms before a grafted atom count the surface's hydrogens that its ligands have taken, and it may be bonded to more. NiPr₂ is diisopropylamido.", "molecules": ["SiH₃(NiPr₂), (diisopropylamino)silane (DIPAS)", "H₂, hydrogen"], "structure_from": "r²SCAN+rVV10 in our DFT code relaxed it, after a search with a learned potential. In that functional the step's energy is +0.06 eV, where a negative one is downhill. That doesn't show that the step occurs, and the product may have lower forms.", "series": ["Core levels after a step on several surfaces: first SiH₃(NiPr₂) binds at X–H and loses NiPr₂ as HNiPr₂; and in this step the grafted group loses H as H₂ to another X–H, changing the surface"], "slab": "The slab was cut from the bulk crystal, with five atomic planes. Its lowest layers are held at the bulk's places, and their cut bonds are capped with H. Its top was annealed with the learned potential PET-MAD-S 1.6, and r²SCAN+rVV10 then chose among several forms. Here its cell has 46 Si, 69 N and 45 H in all, on 1.50 nm², which makes 0.67 of the added species per nm². The crystal's own narrow channels run straight through the slab, to its held back.", "definition": "A binding energy is the energy that takes one electron out of that atom's core shell, with the other electrons relaxed and the nuclei held, as in the main line of an X-ray photoelectron spectrum (XPS). It counts from the clean face's vacuum level, with the substrate's own lines held where they are on the clean face, as spectra are aligned in practice. A measured spectrum counts from the sample's Fermi level, and so lies several eV lower, so it's the distances between the lines here, the substrate's included, that compare with one. A shift is this line less the other, so that a positive one is a higher binding energy. Its initial-state part is the change in the depth of the shell's Kohn–Sham level without a hole, and its final-state part is the rest, which is negative where the hole is better screened. Satellites, multiplets and vibrations are left out.", "method": "Plane-wave PAW DFT in VASP 6.6.1, in r²SCAN, HSE06 and PBEsol, all on that one structure, with a cutoff of 450 eV, real-space projectors, Gaussian smearing of 0.05 eV, the Γ point, and the Coulomb kernel cut off across the vacuum. The PAW files are Si_GW, N_GW and H. Each energy is the difference of two self-consistent total energies, with and without the hole (ΔSCF). The hole is spherical and has no spin, and the rest of the core is frozen. The runs have no spin. The electron leaves the slab. Our own classical correction turns the thin slab, with a hole in every cell, into a thick solid with one hole. It treats the hole as a charge in a layered dielectric (after Komsa and Pasquarello, Phys. Rev. Lett. 110, 095505, 2013), whose permittivity is the slab's own answer to a field in r²SCAN. With a hole the bands' fillings are held, with few or no empty bands, so VASP's warnings of too few bands and of their order are expected. The energy is minimised until a step gains under 3 meV, or for at most 16 steps (twice, if those still gain over 30), in PBEsol from the ground state's orbitals, and then in each other functional from the last one's. That aims at the state which grows out of the ground state, though where the hole pulls an empty level down, electrons can drift into it. Charges are Bader's, from critic2, and count the hole's own. They're only a rough guide to a shift, since a hole makes its atom's basin swell, and the border between two atoms of one element moves easily. So a species' gain of Bader electrons overstates what the hole draws from the slab, most of all where its atom is bonded to the surface. A bond here is a distance within about 0.4 Å of the sum of two covalent radii. For H that is 0.3 Å, so a line's fragment may be named without an H that bridges to the surface.", "scale": "The calculation gives only differences, so each functional is made to match one measured line of each element, which no shift depends on: Si 2p3/2 at 107.1 eV in SiH4 gas (our estimate from the 107.3 eV that Ozaki et al., 2016 give for Si 2p, which we take for the doublet's centre); N 1s at 405.52 eV in NH3 gas (as given by Jana and Herbert, 2023).", "known_errors": "Our lab check was on OH, water and small molecules on oxides, half of them on TiO₂. r²SCAN missed 14 measured shifts between two lines of one element in one sample by 0.30 eV on average, or 11% of their mean size (HSE06 by 0.31 eV and PBEsol by 0.29 eV), and by 1.1 at most, and had the right sign in 14 of the 14 of 0.2 eV or more. It missed 4 distances between lines of unlike elements by 0.34 eV on average, or 0.16% (HSE06 by 0.26 eV and PBEsol by 0.53 eV), and by 0.5 at most. That met our own marks. It had no case like this one, with such a species on this sort of substrate, so these values' errors may be larger. On the molecules by which we chose the PAW files, r²SCAN's shifts differed on average from those of all-electron PySCF, whose whole core relaxes, by 0.18 eV for Si (7%; 6 molecules; 0.11 eV in the final-state part alone) and 0.04 eV for N (1%; 8 molecules; 0.02 eV in the final-state part alone). In tests on a few insulators and semiconductors, a line moved by 0.03 eV on average and 0.16 at most with the holes twice as far apart, at the same coverage (21 holes, in PBEsol); by 0.03 eV on average and 0.10 at most with a thicker slab (9 holes, in PBEsol); by 0.01 eV on average and 0.08 at most with a finer k-mesh (15 holes, in PBEsol); by 0.03 eV on average and 0.13 at most with a cutoff of 600 eV and exact projectors (9 holes, in r²SCAN). Between our thin slabs of one compound, the distance of the substrate's own lines from each other varies by up to about 0.4 eV (0.7 in SrTiO₃). No shift of a surface species from a free molecule was checked against measurements, and such a one also has the error of the face's vacuum level. The lines are for this coverage, and include the field of the species in the other cells. In three PBEsol tests outside metals, a quarter of the coverage moved a line by 0.14 to 0.37 eV, or 14 to 27% of the species' change to the vacuum level. A line also depends on its structure: bonds 0.02 Å shorter moved one molecule's Hf 4f by 0.22 eV.", "substrate": {"about": "Its own lines are of a hole on one atom near the clean slab's middle, which is only 4 Å under its outermost atoms, moved by their initial-state shifts to the mean of that element's atoms there.", "binding_energy_eV": {"Si 2p3/2": {"r²SCAN": 104.67, "HSE06": 104.68, "PBEsol": 104.55}, "N 1s": {"r²SCAN": 400.42, "HSE06": 400.44, "PBEsol": 400.55}}, "standard_deviation_of_those_atoms'_levels_in_r²SCAN_eV": {"Si": 0.05, "N": 0.1}, "electronic_permittivity_in_the_slab's_middle_in_r²SCAN": 4.1, "change_of_the_vacuum_level_from_the_clean_face's_in_r²SCAN_eV": 0.25}, "lines": [{"line": "Si 2p3/2", "atom": "Si1", "which_is": "Si in SiH2, bonded to 2 H, and to 2 N of the surface", "atoms_like_it_with_itself": 1, "bond_lengths_ang": {"H": [1.47, 1.49], "surface N": [1.74, 1.76]}, "height_over_the_clean_face's_outermost_heavy_atom_ang": 0.0, "binding_energy_eV": {"r²SCAN": 104.69, "HSE06": 104.71, "PBEsol": 104.6}, "shifts": [{"from": "the substrate's own line", "eV": {"r²SCAN": 0.02, "HSE06": 0.03, "PBEsol": 0.05}, "initial-state_part_in_r²SCAN_eV": -0.22, "final-state_part_in_r²SCAN_eV": 0.24}, {"from": "free SiH3(NiPr2)'s Si bonded to 3 H and N", "eV": {"r²SCAN": -1.72, "HSE06": -1.73, "PBEsol": -1.79}, "initial-state_part_in_r²SCAN_eV": -0.46, "final-state_part_in_r²SCAN_eV": -1.26}], "in_r²SCAN": {"bader_charge_without_and_with_the_hole_e": [2.86, 2.42], "species'_gain_of_bader_electrons_with_the_hole": 0.66, "correction_for_the_hole's_images_already_included_eV": 2.04}}, {"line": "N 1s", "atom": "N2", "which_is": "surface N bonded to H and Si, and to Si of the species", "atoms_like_it_with_itself": 1, "bond_lengths_ang": {"H": [1.01], "Si": [1.72], "species Si": [1.74]}, "hydrogen_bonds": ["donated to N, 2.26 Å from the H"], "height_over_the_clean_face's_outermost_heavy_atom_ang": 0.0, "binding_energy_eV": {"r²SCAN": 401.15, "HSE06": 401.16, "PBEsol": 401.21}, "shifts": [{"from": "the substrate's own line", "eV": {"r²SCAN": 0.73, "HSE06": 0.72, "PBEsol": 0.66}, "initial-state_part_in_r²SCAN_eV": 0.2, "final-state_part_in_r²SCAN_eV": 0.53}], "in_r²SCAN": {"bader_charge_without_and_with_the_hole_e": [-2.0, -1.58], "correction_for_the_hole's_images_already_included_eV": 2.02}}, {"line": "N 1s", "atom": "N3", "which_is": "surface N bonded to 2 Si, and to Si of the species", "atoms_like_it_with_itself": 1, "bond_lengths_ang": {"Si": [1.74, 1.74], "species Si": [1.76]}, "height_over_the_clean_face's_outermost_heavy_atom_ang": -1.4, "binding_energy_eV": {"r²SCAN": 400.81, "HSE06": 400.83, "PBEsol": 400.94}, "shifts": [{"from": "the substrate's own line", "eV": {"r²SCAN": 0.39, "HSE06": 0.4, "PBEsol": 0.38}, "initial-state_part_in_r²SCAN_eV": 0.26, "final-state_part_in_r²SCAN_eV": 0.13}], "in_r²SCAN": {"bader_charge_without_and_with_the_hole_e": [-2.31, -1.73], "correction_for_the_hole's_images_already_included_eV": 1.93}}], "agreement_of_the_functionals": {"shifts_whose_sign_they_agree_on": 3, "shifts_whose_sign_they_disagree_on": 0, "other_shifts_within_0.1_eV_of_zero_in_one_or_more": 1, "their_mean_span": "0.04 eV, or 6% of the shifts' mean size"}, "clean_face's_top_atoms'_binding_energies_in_r²SCAN_eV": ["N bonded to 2 H and Si, 0.0 Å deep: 402.16", "Si bonded to 4 N, 1.4 Å deep: 104.83", "N bonded to H and 2 Si, 1.5 Å deep: 400.95", "N bonded to 3 Si, 1.2 Å deep: 400.59", "Si bonded to 4 N, 2.9 Å deep: 104.71", "N bonded to 3 Si, 2.9 Å deep: 400.64"], "structure": {"about": "In Å, with z along the outward normal. The atoms with lines are numbered, and the rest of the species and the slab's nearest atoms follow.", "cell_ang": [[13.158, 0.0, 0.0], [-6.579, 11.395, 0.0], [0.0, 0.0, 20.0]], "atoms": ["Si1 0.00 0.00 0.00", "N2 -1.74 -0.07 -0.06", "N3 0.56 0.90 -1.40", "H 0.47 -1.39 0.13", "H 0.42 0.76 1.21", "H -2.10 -1.00 0.07", "Si -2.39 0.72 -1.44", "Si 1.11 0.09 -2.84", "Si -0.04 2.53 -1.42", "H 2.09 -2.25 -0.79", "H -1.02 -2.64 -0.83", "H 2.47 0.80 0.32", "H -0.03 3.12 0.83", "N -1.75 2.32 -1.32", "N 2.89 -0.08 0.05", "N 0.43 -1.50 -2.79", "H 1.37 -4.01 0.16", "N 0.48 3.29 -2.88", "N 0.39 -4.19 0.00", "N 2.83 -0.05 -2.85", "N -2.00 -0.12 -2.91", "N -4.09 0.89 -1.48", "N -1.78 -2.59 -1.51", "N 0.38 3.45 -0.03", "N 0.66 0.91 -4.32", "N 2.47 -2.86 -1.50", "H 3.35 -0.50 0.85", "H -0.07 -4.49 0.84", "H -4.42 1.57 -0.80"]}, "run_times": ["the ground state of a slab in VASP, in PBEsol and then r²SCAN and then HSE06, with its answer to a field (160 atoms): 1,904 s on 16 vCPUs (AMD EPYC).", "a core hole of a slab in VASP, in PBEsol and then r²SCAN and then HSE06, 3 runs (160 atoms): 517 to 1,225 s each on 16 vCPUs (Intel Xeon)."]}